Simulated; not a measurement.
{"material": "amorphous HfSiO₄", "defect": "Te in place of Hf", "method": "These results are calculated by density functional theory, in the hybrid HSE06 unless a key names another functional. The film is modelled by 6 periodic cells, with no surface, which were chosen from 8 for a low energy, a wide gap and few dangling bonds. First the learned potential PET-MAD-S 1.6 quenched them from the melt at about 70 K/ps, with springs to keep hot anions from pairing. r²SCAN then aged each by keeping whichever of over 100 local disturbances lowered it, and r²SCAN+rVV10 relaxed it to zero stress. Plain r²SCAN then relaxed its atoms once more. Each site is a random Hf atom of a cell. The film only relaxes about the defect, and isn't melted or annealed with it, so an impurity that was there during growth may be bonded otherwise. Our plane-wave PAW DFT code relaxed each charge at fixed volume and spin, first in r²SCAN (500 eV) from distorted starts and from the neighbouring charges' structures, and then in HSE06 (450 eV) from the best of those, at Γ. Spin–orbit coupling and zero-point motion are left out. Charged cells have Kumagai and Oba's correction, and vertical levels that of Gake et al., both in our own code, with the film's dielectric constants from perturbation theory in r²SCAN, at Γ in one to three of its cells.", "known_error": "In our tests, mostly on vacancies, H and main-group guests in oxides and nitrides, a site's thermodynamic level in HSE06 moved by 0.05 eV in VASP at the same structures (root mean square), by 0.2 in a cell four times as large, and by 0.2 with 60% more starts, which moved a mean of six sites by 0.1. Most hardly moved, and a few by 1 eV or more. Those starts moved HSE06's vertical levels by 0.4 eV, and formation energies in both HSE06 and r²SCAN by 0.2, apart from two sites in Si₃N₄. Where we compared them, HSE06's gaps of such cells lay from about 1.5 eV under measured ones (SiO₂ and AlN) to about 1 over (Nb₂O₅), so whether a level near an edge is in a real film's gap isn't settled.", "check_against_measurements": "In HSE06, eleven vertical levels in amorphous oxides were 0.9 eV from measured absorption, photoemission and detrapping energies (root mean square), which misses our bar of 0.6, though an absorption also has the attraction that these leave out. The error in a change was 1.2 eV, against 2.1 for predicting none. HSE06's thermodynamic levels in two silicate glasses failed against redox potentials in melts: under 80% of pairs were in order, and changes were worse than predicting none. A melt compensates each charge and these cells don't, and the errors follow the defect's charge, by about 1 eV for each unit.", "definitions": "A level is the Fermi level at which two relaxed charges are equal in energy, whatever barrier lies between them. A vertical level keeps the atoms of its first charge, and has no attraction between electron and hole. Each method's edges are its own highest filled and lowest empty levels of the same cell with nothing added. They can be tail states, and they and the film's own traps can lie on the miscoordinated atoms that a fast quench leaves. U is the level at which a charge gains an electron less that at which it loses one. It is given only at sites where every carrier is on or beside the defect, and the spin on the Te changes in both steps with no bond between anions made or broken, so its mean needn't be the difference of the mean levels. A carrier counts as spread if under about half of it lies in a sphere of 15 atoms' volume. So small a cell can't hold a shallow, hydrogen-like state. A state with no unpaired electron is spin-restricted. Each method has its own state of each charge, which is the lowest that it found, except that one with a spread carrier has to be 0.7 eV lower to count, and one with a carrier trapped elsewhere 0.5 eV. Charges that weren't tried can be lower, as the film itself can trap further carriers. A bond is any contact within 0.45 Å of the covalent radii's sum that no third atom bridges at over 80°. Formation energies have the Fermi level at the method's own valence edge, and exchange atoms with trigonal Te and hcp Hf. They leave out what the glass itself gained, where undoing the defect shows a gain. If the Te held all the change, its formal valence would be the charge plus 4. An atom's spin or share is that in its Voronoi cell.", "charges_tried": ["+2", "+1", "0", "−1"], "site": "1 of 6", "place_angstrom": [2.67, 8.62, 6.15], "bonds_of_the_Hf_that_was_there_in_r2scan": "O at 2.08, O at 2.09, O at 2.12, O at 2.14, O at 2.14, O at 2.21, O at 2.37, O at 2.40 Å", "the_host_cells_atoms_by_number_of_bonds_in_r2scan": {"Hf": {"5": 2, "6": 12, "7": 2, "8": 2}, "O": {"2": 36, "3": 31, "4": 5}, "Si": {"4": 17, "5": 1}}, "structure_before_relaxing_made_from_the_r2scan_host": {"lattice_angstrom": [[11.572, 0.355, 0.356], [0.357, 11.033, -0.283], [0.352, -0.285, 11.253]], "positions_angstrom": {"Hf1": [3.25, 3.2, 6.67], "Hf2": [8.77, 5.44, 6.01], "Hf3": [0.59, 6.2, 6.61], "Hf4": [2.84, 6.57, 9.41], "Hf5": [0.67, 9.71, -0.12], "Hf6": [3.5, 2.41, 3.36], "Hf7": [0.32, 1.63, 1.77], "Hf8": [6.57, 3.13, 6.55], "Hf9": [3.47, 0.75, 0.31], "Hf10": [0.49, 3.52, 4.79], "Hf11": [5.27, 6.72, 6.67], "Hf12": [10.59, 7.65, 10.1], "Hf13": [1.68, 0.74, 9.2], "Hf14": [11.48, 4.37, 10.07], "Hf15": [1.31, 0.48, 5.88], "Hf16": [6.05, 4.79, 9.26], "Hf17": [9.54, 1.51, 6.75], "O18": [0.95, 11.45, 3.17], "O19": [2.25, 2.2, 5.0], "O20": [1.36, 9.3, 1.7], "O21": [9.23, 7.22, 6.86], "O22": [10.44, 0.63, 1.52], "O23": [2.72, 4.37, 1.02], "O24": [3.57, 7.61, -0.39], "O25": [12.03, 2.6, 9.55], "O26": [6.79, 7.86, 6.3], "O27": [2.51, 6.87, 7.48], "O28": [1.27, 7.74, 10.05], "O29": [8.77, 8.81, 4.76], "O30": [7.35, 1.3, 6.93], "O31": [4.82, 6.25, 8.56], "O32": [0.79, 5.78, 1.98], "O33": [4.19, 7.6, 5.08], "O34": [7.98, 6.93, 1.69], "O35": [8.7, 7.55, 10.51], "O36": [-0.24, 2.93, 3.08], "O37": [8.14, 6.01, 4.29], "O38": [10.87, 5.4, 5.78], "O39": [4.35, 8.7, 7.47], "O40": [11.38, 2.32, 6.17], "O41": [5.96, 10.83, 7.88], "O42": [2.33, 1.64, 7.45], "O43": [4.88, 3.63, 7.69], "O44": [1.59, -0.82, 7.57], "O45": [10.54, 9.04, 8.75], "O46": [7.94, 2.31, 10.97], "O47": [0.63, 8.27, 6.69], "O48": [7.37, 4.51, 2.29], "O49": [1.61, 0.21, 11.35], "O50": [9.88, 5.38, 2.55], "O51": [4.13, 5.16, 5.46], "O52": [1.75, 9.58, 4.54], "O53": [8.53, -0.8, 2.84], "O54": [9.13, 0.39, 5.13], "O55": [3.86, 10.68, 9.33], "O56": [8.26, 9.83, 7.06], "O57": [7.31, 3.33, 8.68], "O58": [2.26, 4.65, 9.83], "O59": [8.8, 3.46, 6.42], "O60": [4.78, 4.02, 10.45], "O61": [3.35, 6.24, 2.9], "O62": [3.01, 2.12, 10.37], "O63": [1.59, 4.37, 6.51], "O64": [11.44, 6.11, 8.83], "O65": [4.05, 9.95, 0.64], "O66": [9.31, 1.62, 8.73], "O67": [11.15, 5.99, 11.46], "O68": [11.04, 9.53, 3.81], "O69": [12.18, 10.65, 9.55], "O70": [4.76, 1.98, 5.74], "O71": [7.08, 1.96, 2.25], "O72": [11.33, 11.1, 6.94], "O73": [7.05, 5.64, 10.69], "O74": [2.15, 4.15, 3.54], "O75": [9.59, 4.01, 9.84], "O76": [5.38, 1.24, 0.36], "O77": [3.33, -0.32, 5.83], "O78": [6.33, 10.63, 5.29], "O79": [10.3, 9.41, 0.4], "O80": [6.86, 3.3, 4.59], "O81": [6.02, 8.14, 0.68], "O82": [4.99, 3.48, 2.77], "O83": [5.7, 8.91, 9.7], "O84": [4.37, 0.65, 3.6], "O85": [2.46, 1.77, 1.84], "O86": [7.9, 0.17, 0.53], "O87": [1.85, 6.72, 5.0], "O88": [11.48, 3.96, 0.87], "O89": [6.81, 5.27, 6.91], "Si90": [6.59, 3.31, 3.01], "Si91": [7.07, 10.86, 6.71], "Si92": [3.26, 3.67, 10.72], "Si93": [2.26, 5.2, 2.3], "Si94": [9.12, -0.37, 1.41], "Si95": [0.91, 9.81, 3.16], "Si96": [11.12, 5.43, 1.56], "Si97": [4.96, 9.76, 8.54], "Si98": [8.31, 8.41, 6.26], "Si99": [9.52, 10.05, 4.04], "Si100": [4.74, 8.7, -0.11], "Si101": [7.26, 7.19, 0.26], "Si102": [11.75, 9.94, 8.05], "Si103": [6.94, 1.49, 0.7], "Si104": [8.58, 2.77, 9.56], "Si105": [3.35, 6.29, 4.53], "Si106": [4.61, 0.39, 5.17], "Si107": [8.31, 5.74, 2.7], "Te108": [2.67, 8.62, 6.15]}}, "gap_in_hse06_ev": 5.88, "gap_in_r2scan_ev": 4.72, "levels": [{"charges": "+2/+1", "above_valence_edge_in_hse06_ev": 1.42, "below_conduction_edge_in_hse06_ev": 4.46, "above_valence_edge_in_r2scan_ev": 0.52}, {"charges": "+1/0", "above_valence_edge_in_hse06_ev": 0.71, "below_conduction_edge_in_hse06_ev": 5.17, "above_valence_edge_in_r2scan_ev": 0.01}, {"charges": "0/−1", "above_valence_edge_in_hse06_ev": 4.37, "below_conduction_edge_in_hse06_ev": 1.51, "above_valence_edge_in_r2scan_ev": 3.41}, {"charges": "+2/0", "above_valence_edge_in_hse06_ev": 1.07, "below_conduction_edge_in_hse06_ev": 4.81, "above_valence_edge_in_r2scan_ev": 0.26}], "vertical_levels": [{"from_charge": "+2", "to_charge": "+1", "above_valence_edge_in_hse06_ev": 4.13, "below_conduction_edge_in_hse06_ev": 1.75}, {"from_charge": "+1", "to_charge": "+2", "above_valence_edge_in_hse06_ev": -0.34, "below_conduction_edge_in_hse06_ev": 6.22, "notes_on_hse06": ["Here it lies within the valence band."]}, {"from_charge": "+1", "to_charge": "0", "above_valence_edge_in_hse06_ev": 2.43, "below_conduction_edge_in_hse06_ev": 3.44}, {"from_charge": "0", "to_charge": "+1", "above_valence_edge_in_hse06_ev": -0.3, "below_conduction_edge_in_hse06_ev": 6.18, "notes_on_hse06": ["Here it lies within the valence band."]}, {"from_charge": "−1", "to_charge": "0", "above_valence_edge_in_hse06_ev": 1.84, "below_conduction_edge_in_hse06_ev": 4.04}], "u_by_charge_in_hse06_ev": {"+1": -0.71, "0": 3.66}, "states_in_hse06": [{"charge": "+2", "unpaired_electrons": 0, "lowest_of_the_charges_tried_at_fermi_levels": "below 1.07 eV", "formation_energy_in_r2scan_ev": 8.05, "correction_included_in_hse06_ev": 0.59, "bonds_of_the_added_Te": "O at 1.82, O at 1.92, O at 1.92, O at 1.94, O at 1.95, O at 1.99 Å", "other_minima": [{"uncorrected_energy_over_this_in_hse06_ev": 1.01, "unpaired_electrons": 2, "carriers": "some trapped elsewhere in the film"}], "unpaired_electrons_tried_in_either_method": [0, 2], "starts": {"HSE06": 3, "r²SCAN": 18}, "largest_force_ev_per_angstrom": 0.037, "relaxed_positions_of_atoms_that_moved_over_0.15_angstrom": {"Hf2": [8.55, 5.43, 6.05], "Hf3": [0.14, 6.13, 6.64], "Hf6": [3.51, 2.64, 3.2], "Hf15": [1.47, 0.47, 5.7], "O18": [1.08, 11.36, 3.19], "O19": [2.32, 2.39, 4.91], "O21": [9.46, 7.2, 6.79], "O23": [2.71, 4.29, 1.2], "O26": [7.02, 7.5, 6.18], "O27": [2.36, 7.07, 7.47], "O31": [4.67, 6.17, 8.52], "O32": [0.79, 5.88, 1.84], "O33": [3.84, 7.62, 5.19], "O36": [0.21, 3.03, 2.98], "O38": [10.7, 5.27, 5.78], "O39": [4.66, 8.6, 7.47], "O44": [2.03, -1.08, 7.17], "O45": [10.41, 9.08, 8.82], "O47": [0.42, 8.31, 6.64], "O52": [1.76, 9.39, 4.49], "O54": [9.28, 0.31, 5.2], "O56": [8.18, 9.71, 6.99], "O57": [7.21, 3.21, 8.74], "O58": [2.2, 4.73, 9.98], "O60": [4.71, 4.14, 10.56], "O61": [3.26, 6.52, 2.89], "O63": [1.46, 4.44, 6.56], "O69": [12.43, 10.54, 9.35], "O72": [11.49, 11.16, 7.01], "O74": [2.25, 4.63, 3.76], "O77": [3.31, -0.07, 5.26], "O81": [5.93, 8.03, 0.74], "O82": [5.03, 3.75, 2.8], "O84": [4.68, 1.1, 3.47], "O87": [1.62, 6.73, 5.08], "O89": [6.71, 5.18, 7.05], "Si93": [2.25, 5.41, 2.26], "Si102": [11.54, 9.94, 8.08], "Si105": [3.11, 6.09, 4.5], "Si106": [4.72, 0.59, 4.99], "Te108": [2.27, 8.35, 6.04]}}, {"charge": "+1", "unpaired_electrons": 1, "carriers": "on or beside the defect", "formation_energy_in_r2scan_ev": 8.57, "correction_included_in_hse06_ev": 0.09, "bonds_of_the_added_Te": "O at 1.91, O at 1.93, O at 1.97, O at 2.04, O at 2.08 Å", "atoms_with_most_spin": [{"atom": "Te108", "spin": 0.31}, {"atom": "O27", "spin": 0.15, "from_the_added_atom_angstrom": 2.1, "bonds": "Hf at 1.97, Te at 2.08, Hf at 2.51 Å"}, {"atom": "O44", "spin": 0.15, "from_the_added_atom_angstrom": 2.0, "bonds": "Si at 1.81, Te at 1.97, Hf at 2.22 Å"}, {"atom": "O52", "spin": 0.11, "from_the_added_atom_angstrom": 1.9, "bonds": "Si at 1.65, Te at 1.91 Å"}], "other_minima": [{"uncorrected_energy_over_this_in_hse06_ev": 0.42, "unpaired_electrons": 1}], "unpaired_electrons_tried_in_either_method": [1], "starts": {"HSE06": 2, "r²SCAN": 18}, "largest_force_ev_per_angstrom": 0.014, "relaxed_positions_of_atoms_that_moved_over_0.15_angstrom": {"Hf1": [3.1, 3.21, 6.7], "Hf2": [8.64, 5.51, 6.09], "Hf3": [0.25, 6.01, 6.66], "Hf4": [2.97, 6.49, 9.43], "Hf5": [1.22, 9.44, -0.24], "Hf6": [3.49, 2.69, 3.39], "Hf7": [0.32, 1.95, 1.24], "Hf9": [3.62, 0.91, 0.44], "Hf10": [0.35, 3.38, 4.65], "Hf11": [5.54, 7.14, 6.85], "Hf13": [1.78, 0.82, 9.38], "Hf14": [11.36, 4.41, 10.24], "O18": [1.27, 11.02, 3.76], "O21": [9.67, 7.26, 6.77], "O22": [10.48, 0.96, 1.43], "O23": [2.53, 4.49, 0.96], "O24": [3.22, 8.3, -0.59], "O25": [12.08, 2.49, 10.49], "O26": [7.31, 7.68, 6.32], "O28": [1.22, 7.41, 10.04], "O29": [8.98, 8.8, 4.67], "O30": [7.4, 1.31, 6.67], "O31": [4.94, 6.55, 8.64], "O32": [0.74, 6.15, 1.87], "O33": [4.42, 6.84, 5.24], "O34": [7.71, 6.84, 1.73], "O35": [8.68, 7.67, 10.68], "O36": [-0.23, 2.51, 3.02], "O37": [7.93, 5.95, 4.37], "O38": [10.72, 5.24, 5.71], "O39": [4.78, 8.91, 7.42], "O41": [6.25, 10.99, 7.97], "O42": [2.11, 1.66, 7.6], "O43": [4.73, 3.86, 7.68], "O44": [1.66, -1.21, 7.26], "O45": [10.74, 9.01, 8.67], "O46": [8.09, 2.27, 11.03], "O47": [0.56, 8.12, 6.38], "O48": [7.58, 4.35, 2.36], "O49": [1.84, 0.12, 11.39], "O50": [9.84, 5.75, 2.76], "O51": [3.78, 4.32, 4.96], "O52": [2.32, 8.68, 4.12], "O53": [8.99, -0.85, 2.76], "O54": [9.42, 0.3, 5.12], "O55": [4.01, 10.85, 9.32], "O56": [8.4, 9.89, 6.94], "O57": [7.13, 3.2, 8.77], "O58": [1.93, 4.6, 9.76], "O59": [8.65, 3.51, 6.4], "O60": [4.3, 4.82, 10.27], "O62": [3.24, 2.27, 10.39], "O63": [1.39, 4.32, 6.64], "O64": [11.19, 6.07, 8.88], "O65": [4.26, 10.13, 0.8], "O67": [10.88, 6.07, 11.47], "O68": [11.33, 9.29, 3.95], "O69": [12.61, 10.48, 9.44], "O70": [4.74, 1.89, 6.13], "O72": [11.46, 11.14, 7.05], "O73": [7.14, 5.59, 10.55], "O74": [1.78, 4.22, 3.36], "O75": [9.59, 3.9, 9.68], "O76": [5.54, 1.24, 0.3], "O77": [3.22, -0.21, 5.69], "O79": [10.67, 9.59, 0.28], "O80": [6.59, 3.27, 4.59], "O81": [5.74, 7.89, 0.54], "O82": [5.04, 3.48, 2.49], "O83": [5.83, 9.13, 9.79], "O84": [4.48, 1.01, 3.72], "O85": [2.48, 1.92, 1.84], "O86": [8.06, 0.11, 0.56], "O87": [1.94, 6.38, 5.16], "O88": [11.31, 4.28, 1.09], "O89": [6.79, 5.31, 7.14], "Si92": [3.09, 3.84, 10.66], "Si93": [2.08, 5.33, 2.23], "Si94": [9.42, -0.26, 1.34], "Si95": [1.21, 9.51, 3.24], "Si96": [10.97, 5.77, 1.66], "Si97": [5.17, 9.97, 8.59], "Si98": [8.7, 8.47, 6.21], "Si99": [9.86, 9.98, 3.99], "Si100": [4.71, 8.91, -0.12], "Si102": [11.93, 9.88, 7.98], "Si103": [7.09, 1.42, 0.73], "Si105": [3.38, 5.82, 4.52], "Te108": [2.44, 8.19, 5.96]}}, {"charge": "0", "unpaired_electrons": 0, "carriers": "on or beside the defect", "lowest_of_the_charges_tried_at_fermi_levels": "above 1.07 eV and below 4.37 eV", "formation_energy_in_r2scan_ev": 8.58, "bonds_of_the_added_Te": "O at 1.94, O at 1.99, O at 2.06, O at 2.13, O at 2.20 Å", "other_minima": [{"uncorrected_energy_over_this_in_hse06_ev": 0.22, "unpaired_electrons": 0}], "unpaired_electrons_tried_in_either_method": [0, 2], "starts": {"HSE06": 2, "r²SCAN": 49}, "largest_force_ev_per_angstrom": 0.008, "relaxed_positions_of_atoms_that_moved_over_0.15_angstrom": {"Hf2": [8.67, 5.55, 6.12], "Hf3": [0.36, 6.1, 6.67], "Hf6": [3.53, 2.68, 3.4], "Hf10": [0.36, 3.45, 4.75], "Hf11": [5.56, 7.11, 6.82], "Hf14": [11.33, 4.32, 10.11], "Hf16": [5.94, 4.86, 9.15], "O20": [1.53, 9.27, 1.65], "O21": [9.75, 7.31, 6.75], "O24": [3.47, 7.97, -0.47], "O25": [11.99, 2.54, 9.75], "O26": [7.38, 7.61, 6.34], "O27": [2.33, 6.93, 7.65], "O28": [1.2, 7.6, 10.15], "O29": [8.96, 8.85, 4.7], "O30": [7.39, 1.32, 6.72], "O31": [4.86, 6.48, 8.55], "O32": [0.76, 5.98, 1.75], "O33": [4.55, 6.73, 5.2], "O34": [7.86, 6.78, 1.71], "O36": [-0.51, 2.7, 3.17], "O38": [10.76, 5.28, 5.79], "O39": [4.83, 8.89, 7.42], "O41": [6.23, 10.99, 8.01], "O42": [2.18, 1.52, 7.44], "O43": [4.73, 3.83, 7.62], "O44": [1.62, -1.08, 7.5], "O47": [0.58, 8.2, 6.5], "O48": [7.59, 4.33, 2.36], "O50": [9.94, 5.54, 2.7], "O51": [3.7, 4.31, 4.94], "O52": [1.67, 9.46, 4.53], "O54": [9.3, 0.4, 5.08], "O55": [3.98, 10.78, 9.32], "O56": [8.39, 9.89, 6.98], "O57": [7.06, 3.19, 8.74], "O58": [1.86, 4.67, 9.9], "O60": [4.25, 4.71, 10.18], "O61": [3.26, 6.11, 2.94], "O63": [1.43, 4.31, 6.61], "O64": [11.24, 6.05, 8.85], "O65": [4.23, 10.1, 0.76], "O66": [9.17, 1.58, 8.68], "O67": [10.9, 5.92, 11.45], "O68": [11.09, 9.54, 3.54], "O70": [4.76, 1.88, 6.09], "O74": [1.75, 4.1, 3.3], "O75": [9.46, 4.0, 9.65], "O77": [3.24, -0.24, 5.64], "O80": [6.62, 3.26, 4.59], "O82": [5.05, 3.52, 2.52], "O83": [5.85, 9.08, 9.82], "O84": [4.51, 0.99, 3.71], "O87": [1.94, 6.49, 5.13], "O89": [6.8, 5.3, 7.13], "Si92": [3.02, 3.79, 10.67], "Si93": [2.11, 5.24, 2.21], "Si97": [5.18, 9.93, 8.62], "Si98": [8.73, 8.48, 6.23], "Si99": [9.63, 10.1, 3.93], "Si105": [3.36, 5.85, 4.55], "Te108": [2.47, 8.38, 6.1]}}, {"charge": "−1", "unpaired_electrons": 1, "carriers": "on or beside the defect", "lowest_of_the_charges_tried_at_fermi_levels": "above 4.37 eV", "formation_energy_in_r2scan_ev": 11.99, "correction_included_in_hse06_ev": 0.16, "bonds_of_the_added_Te": "O at 1.91, O at 1.96, O at 2.41 Å", "atoms_with_most_spin": [{"atom": "Te108", "spin": 0.58}], "unpaired_electrons_tried_in_either_method": [1], "starts": {"HSE06": 2, "r²SCAN": 32}, "largest_force_ev_per_angstrom": 0.03, "relaxed_positions_of_atoms_that_moved_over_0.15_angstrom": {"Hf2": [8.73, 5.58, 6.15], "Hf3": [0.42, 6.07, 6.67], "Hf4": [2.89, 6.43, 9.5], "Hf5": [1.09, 9.43, -0.17], "Hf6": [3.54, 2.85, 3.3], "Hf9": [3.51, 0.91, 0.36], "Hf10": [0.36, 3.42, 4.77], "Hf11": [5.61, 7.12, 6.83], "Hf12": [10.5, 7.6, 10.27], "Hf14": [11.31, 4.29, 10.07], "Hf15": [1.48, 0.44, 5.66], "Hf16": [5.93, 4.87, 9.13], "O18": [1.14, 11.41, 3.08], "O20": [1.57, 9.19, 1.72], "O21": [9.85, 7.41, 6.61], "O22": [10.45, 0.82, 1.5], "O24": [3.17, 8.34, -0.6], "O25": [11.97, 2.48, 9.74], "O26": [7.44, 7.59, 6.33], "O27": [2.29, 6.38, 7.69], "O28": [1.13, 7.41, 10.09], "O29": [8.89, 8.89, 4.59], "O30": [7.43, 1.37, 6.69], "O31": [4.89, 6.59, 8.61], "O32": [0.72, 6.01, 1.69], "O33": [4.43, 6.85, 5.31], "O34": [7.6, 6.73, 1.83], "O35": [8.6, 7.54, 10.81], "O36": [-0.53, 2.7, 3.17], "O37": [8.04, 5.87, 4.38], "O38": [10.74, 5.25, 5.79], "O39": [5.0, 8.98, 7.37], "O40": [11.4, 2.17, 6.18], "O41": [6.33, 11.06, 8.0], "O43": [4.76, 3.92, 7.58], "O44": [1.8, -0.65, 7.42], "O45": [10.26, 9.0, 8.9], "O47": [0.67, 8.25, 7.06], "O48": [7.72, 4.22, 2.37], "O49": [1.77, 0.08, 11.29], "O50": [9.89, 5.64, 2.69], "O51": [3.67, 4.43, 4.89], "O52": [1.56, 9.56, 4.62], "O53": [8.56, -0.71, 2.69], "O54": [9.3, 0.41, 5.04], "O55": [4.03, 10.85, 9.26], "O56": [8.39, 9.9, 6.9], "O57": [7.03, 3.2, 8.74], "O58": [1.81, 4.64, 9.99], "O59": [8.68, 3.57, 6.44], "O60": [4.2, 4.75, 10.16], "O61": [3.16, 6.24, 2.98], "O62": [3.1, 2.26, 10.37], "O63": [1.34, 4.21, 6.58], "O64": [11.12, 6.05, 8.86], "O65": [4.24, 10.16, 0.8], "O66": [9.14, 1.59, 8.68], "O67": [10.8, 5.85, 11.44], "O68": [11.08, 9.57, 3.49], "O69": [12.34, 10.43, 9.5], "O70": [4.82, 1.94, 6.09], "O71": [7.06, 1.81, 2.22], "O72": [11.13, 10.97, 7.13], "O74": [1.68, 4.15, 3.28], "O75": [9.43, 3.99, 9.66], "O76": [5.45, 1.25, 0.22], "O77": [3.36, -0.18, 5.42], "O79": [10.54, 9.48, 0.4], "O80": [6.63, 3.25, 4.56], "O81": [5.66, 7.88, 0.6], "O82": [5.13, 3.61, 2.45], "O83": [5.85, 9.13, 9.83], "O84": [4.62, 1.21, 3.64], "O85": [2.5, 1.91, 1.84], "O86": [8.02, 0.17, 0.39], "O87": [1.78, 6.46, 5.15], "O88": [11.38, 3.99, 1.0], "O89": [6.83, 5.34, 7.17], "Si91": [7.17, 10.94, 6.63], "Si92": [3.01, 3.81, 10.73], "Si93": [2.05, 5.32, 2.23], "Si94": [9.27, -0.3, 1.31], "Si97": [5.27, 10.01, 8.61], "Si98": [8.75, 8.52, 6.14], "Si99": [9.62, 10.13, 3.85], "Si100": [4.66, 8.91, -0.1], "Si101": [7.05, 7.06, 0.33], "Si102": [11.43, 9.86, 8.24], "Si104": [8.42, 2.74, 9.52], "Si105": [3.24, 6.0, 4.61], "Si106": [4.71, 0.6, 5.13], "Te108": [2.57, 8.57, 6.72]}}]}